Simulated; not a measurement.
{"material": "amorphous B₀.₇In₀.₃O₁.₅ on GaN", "family": "amorphous insulators on GaN and silicon carbide", "design": {"channel": "GaN", "host": "B", "guest": "In", "share": 0.3, "nitrogen": 0}, "what": "one periodic stack of amorphous B₀.₇In₀.₃O₁.₅ and GaN(0001), with two interfaces", "formula": "Ga120In16B38H18N120O90", "method": "Quenched from the melt with the learned potential PET-MAD, and partly relaxed in r²SCAN with the channel's inner planes held. The barriers use this stack's line-up, HSE06 edges for the channel, and dielectric-dependent PBE0 edges for the vibrating glass. The channel is two mirrored halves, whose backs are capped with hydrogen and face each other across a gap.", "check_against_measurements": {"summary": "Barriers for holes were compared with 18 photoemission values from three groups, mostly of simple oxides on GaN. A change of insulator within one group's values was 0.63 eV off, against 1.03 eV for predicting no change, but among the metal oxides alone it was hardly better than predicting no change. Barriers for electrons failed the same check (1.6 eV off, no better than no change), and oxynitrides, the interface's own dipole and the other properties are unchecked.", "properties": {"barrier for holes": {"bar": "missed, with an error in a change of 0.63 eV, where 0.5 was allowed and predicting no change gives 1.03", "least_change_taken_as_resolved": "0.65 eV"}}, "failed": {"barrier for electrons": "an error in a change of 1.63 eV, against a bar of 0.50 and 1.60 for predicting no change"}}, "known_limit": "Against 12 measured cases on GaN and SiC, ten of this method's conduction edges were within about 0.8 eV, as often high as low. MgO's was about 3 eV too low, and that of an oxide of Al and Ti 1.5 eV too high. So a change in the barrier for electrons between insulators was no better than predicting none.", "caveats": ["By our own rule, a cell is partly crystallised if its cations' strongest Bragg peak is over half a perfect crystal's. Glassy ones have 0.15 to 0.4 of it, and some lie between.", "The hybrid's gaps of these glasses can miss those of real films by about 2 eV either way. Silica's is 9.9 eV against a measured 8.9 (Afanas'ev and Stesmans, 2000), and MgO's barriers on GaN are 2.3 eV for holes and 0.1 for electrons, against a measured 1.2 and 2.8 (Supardan and colleagues, 2019)."], "quench_ps": 13.8, "partly_crystallised": false, "strongest_bragg_peak_of_the_cations": 0.225, "barriers_ev": {"electrons": 1.28, "holes": 1.915}, "r2scan_gap_at_one_k_point_ev": 1.869, "largest_force_left_ev_angstrom": 0.208, "structure_from_learned_potential": {"lattice_angstrom": [[9.567, 5.524, 0.0], [-9.567, 5.524, 0.0], [0.0, 0.0, 47.263]], "sites_fractional": [["Ga", 0.9976, 0.5023, 0.5943], ["Ga", 0.1626, 0.8283, 0.5937], ["Ga", 0.9939, 0.9985, 0.5938], ["Ga", 0.1624, 0.3328, 0.5936], ["Ga", 0.3355, 0.6644, 0.5935], ["Ga", 0.3324, 0.169, 0.589], ["Ga", 0.4939, 0.4923, 0.5939], ["Ga", 0.66, 0.8371, 0.5954], ["Ga", 0.4973, 0.9988, 0.592], ["Ga", 0.6662, 0.3341, 0.5918], ["Ga", 0.8263, 0.6647, 0.5938], ["Ga", 0.8312, 0.17, 0.5939], ["N", 0.1685, 0.6658, 0.5807], ["N", 0.3282, 0.9973, 0.5799], ["N", 0.1607, 0.1654, 0.5797], ["N", 0.3301, 0.4963, 0.5799], ["N", 0.4967, 0.8314, 0.5792], ["N", 0.5006, 0.3329, 0.578], ["N", 0.658, 0.6671, 0.5816], ["N", 0.8289, 0.0005, 0.5809], ["N", 0.6647, 0.1666, 0.5794], ["N", 0.8326, 0.5031, 0.5795], ["N", 0.9964, 0.8318, 0.5805], ["N", 0.9972, 0.3353, 0.5802], ["Ga", 0.1671, 0.6663, 0.5391], ["Ga", 0.3326, 0.9988, 0.5384], ["Ga", 0.1648, 0.1666, 0.5385], ["Ga", 0.333, 0.4994, 0.5389], ["Ga", 0.5, 0.8326, 0.5385], ["Ga", 0.501, 0.3343, 0.5376], ["Ga", 0.6651, 0.667, 0.5396], ["Ga", 0.8324, 0.9999, 0.5393], ["Ga", 0.6668, 0.1668, 0.5385], ["Ga", 0.8338, 0.501, 0.5386], ["Ga", 0.9996, 0.8331, 0.5391], ["Ga", 0.9996, 0.3338, 0.539], ["N", 0.0, 0.5, 0.5252], ["N", 0.1667, 0.8333, 0.5252], ["N", 0.0, 0.0, 0.5252], ["N", 0.1667, 0.3333, 0.5252], ["N", 0.3333, 0.6667, 0.5252], ["N", 0.3333, 0.1667, 0.5252], ["N", 0.5, 0.5, 0.5252], ["N", 0.6667, 0.8333, 0.5252], ["N", 0.5, 0.0, 0.5252], ["N", 0.6667, 0.3333, 0.5252], ["N", 0.8333, 0.6667, 0.5252], ["N", 0.8333, 0.1667, 0.5252], ["Ga", 0.0, 0.5, 0.4837], ["Ga", 0.1667, 0.8333, 0.4837], ["Ga", 0.0, 0.0, 0.4837], ["Ga", 0.1667, 0.3333, 0.4837], ["Ga", 0.3333, 0.6667, 0.4837], ["Ga", 0.3333, 0.1667, 0.4837], ["Ga", 0.5, 0.5, 0.4837], ["Ga", 0.6667, 0.8333, 0.4837], ["Ga", 0.5, 0.0, 0.4837], ["Ga", 0.6667, 0.3333, 0.4837], ["Ga", 0.8333, 0.6667, 0.4837], ["Ga", 0.8333, 0.1667, 0.4837], ["N", 0.1667, 0.6667, 0.4702], ["N", 0.3333, 1.0, 0.4702], ["N", 0.1667, 0.1667, 0.4702], ["N", 0.3333, 0.5, 0.4702], ["N", 0.5, 0.8333, 0.4702], ["N", 0.5, 0.3333, 0.4702], ["N", 0.6667, 0.6667, 0.4702], ["N", 0.8333, 1.0, 0.4702], ["N", 0.6667, 0.1667, 0.4702], ["N", 0.8333, 0.5, 0.4702], ["N", 0.0, 0.8333, 0.4702], ["N", 1.0, 0.3333, 0.4702], ["Ga", 0.1667, 0.6667, 0.4288], ["Ga", 0.3333, 1.0, 0.4288], ["Ga", 0.1667, 0.1667, 0.4288], ["Ga", 0.3333, 0.5, 0.4288], ["Ga", 0.5, 0.8333, 0.4288], ["Ga", 0.5, 0.3333, 0.4288], ["Ga", 0.6667, 0.6667, 0.4288], ["Ga", 0.8333, 1.0, 0.4288], ["Ga", 0.6667, 0.1667, 0.4288], ["Ga", 0.8333, 0.5, 0.4288], ["Ga", 0.0, 0.8333, 0.4288], ["Ga", 1.0, 0.3333, 0.4288], ["N", 0.0, 0.5, 0.4152], ["N", 0.1667, 0.8333, 0.4152], ["N", 0.0, 0.0, 0.4152], ["N", 0.1667, 0.3333, 0.4152], ["N", 0.3333, 0.6667, 0.4152], ["N", 0.3333, 0.1667, 0.4152], ["N", 0.5, 0.5, 0.4152], ["N", 0.6667, 0.8333, 0.4152], ["N", 0.5, 0.0, 0.4152], ["N", 0.6667, 0.3333, 0.4152], ["N", 0.8333, 0.6667, 0.4152], ["N", 0.8333, 0.1667, 0.4152], ["Ga", 0.0, 0.5, 0.3738], ["Ga", 0.1667, 0.8333, 0.3738], ["Ga", 0.0, 0.0, 0.3738], ["Ga", 0.1667, 0.3333, 0.3738], ["Ga", 0.3333, 0.6667, 0.3738], ["Ga", 0.3333, 0.1667, 0.3738], ["Ga", 0.5, 0.5, 0.3738], ["Ga", 0.6667, 0.8333, 0.3738], ["Ga", 0.5, 0.0, 0.3738], ["Ga", 0.6667, 0.3333, 0.3738], ["Ga", 0.8333, 0.6667, 0.3738], ["Ga", 0.8333, 0.1667, 0.3738], ["N", 0.1667, 0.6667, 0.3603], ["N", 0.3333, 1.0, 0.3603], ["N", 0.1667, 0.1667, 0.3603], ["N", 0.3333, 0.5, 0.3603], ["N", 0.5, 0.8333, 0.3603], ["N", 0.5, 0.3333, 0.3603], ["N", 0.6667, 0.6667, 0.3603], ["N", 0.8333, 1.0, 0.3603], ["N", 0.6667, 0.1667, 0.3603], ["N", 0.8333, 0.5, 0.3603], ["N", 0.0, 0.8333, 0.3603], ["N", 1.0, 0.3333, 0.3603], ["H", 0.3333, 1.0, 0.3387], ["H", 0.1667, 0.1667, 0.3387], ["H", 0.3333, 0.5, 0.3387], ["H", 0.5, 0.8333, 0.3387], ["H", 0.6667, 0.6667, 0.3387], ["H", 0.6667, 0.1667, 0.3387], ["H", 0.8333, 0.5, 0.3387], ["H", 0.0, 0.8333, 0.3387], ["H", 1.0, 0.3333, 0.3387], ["Ga", 0.9987, 0.4992, 0.9991], ["Ga", 0.1677, 0.8303, 0.0027], ["Ga", 0.0018, 0.9975, 0.0009], ["Ga", 0.1674, 0.3325, 0.0015], ["Ga", 0.3326, 0.6744, 0.9989], ["Ga", 0.3349, 0.1636, 0.9971], ["Ga", 0.499, 0.496, 0.9981], ["Ga", 0.6666, 0.8303, 0.0], ["Ga", 0.5094, 0.0011, 0.9994], ["Ga", 0.6652, 0.3272, 0.9993], ["Ga", 0.8286, 0.6656, 0.0011], ["Ga", 0.8324, 0.1674, 0.0033], ["N", 0.1642, 0.6626, 0.0145], ["N", 0.3386, 0.9985, 0.0126], ["N", 0.1687, 0.1658, 0.0135], ["N", 0.3344, 0.5044, 0.0113], ["N", 0.5026, 0.8327, 0.0135], ["N", 0.4988, 0.3303, 0.0126], ["N", 0.6613, 0.6615, 0.014], ["N", 0.8341, 0.9983, 0.0137], ["N", 0.6671, 0.1652, 0.0159], ["N", 0.8311, 0.4989, 0.0125], ["N", 0.0002, 0.8308, 0.014], ["N", 0.0018, 0.3351, 0.0141], ["Ga", 0.1664, 0.6654, 0.0552], ["Ga", 0.3354, 0.0012, 0.0543], ["Ga", 0.1677, 0.1664, 0.0547], ["Ga", 0.3346, 0.5017, 0.054], ["Ga", 0.5005, 0.8337, 0.0546], ["Ga", 0.4998, 0.3327, 0.0539], ["Ga", 0.6653, 0.6656, 0.0549], ["Ga", 0.8331, 0.9993, 0.055], ["Ga", 0.666, 0.1664, 0.0558], ["Ga", 0.8328, 0.4993, 0.0543], ["Ga", 0.9999, 0.8329, 0.0553], ["Ga", 0.0005, 0.3343, 0.0552], ["N", 0.0, 0.5, 0.0685], ["N", 0.1667, 0.8333, 0.0685], ["N", 0.0, 0.0, 0.0685], ["N", 0.1667, 0.3333, 0.0685], ["N", 0.3333, 0.6667, 0.0685], ["N", 0.3333, 0.1667, 0.0685], ["N", 0.5, 0.5, 0.0685], ["N", 0.6667, 0.8333, 0.0685], ["N", 0.5, 0.0, 0.0685], ["N", 0.6667, 0.3333, 0.0685], ["N", 0.8333, 0.6667, 0.0685], ["N", 0.8333, 0.1667, 0.0685], ["Ga", 0.0, 0.5, 0.1099], ["Ga", 0.1667, 0.8333, 0.1099], ["Ga", 0.0, 0.0, 0.1099], ["Ga", 0.1667, 0.3333, 0.1099], ["Ga", 0.3333, 0.6667, 0.1099], ["Ga", 0.3333, 0.1667, 0.1099], ["Ga", 0.5, 0.5, 0.1099], ["Ga", 0.6667, 0.8333, 0.1099], ["Ga", 0.5, 0.0, 0.1099], ["Ga", 0.6667, 0.3333, 0.1099], ["Ga", 0.8333, 0.6667, 0.1099], ["Ga", 0.8333, 0.1667, 0.1099], ["N", 0.1667, 0.6667, 0.1234], ["N", 0.3333, 1.0, 0.1234], ["N", 0.1667, 0.1667, 0.1234], ["N", 0.3333, 0.5, 0.1234], ["N", 0.5, 0.8333, 0.1234], ["N", 0.5, 0.3333, 0.1234], ["N", 0.6667, 0.6667, 0.1234], ["N", 0.8333, 1.0, 0.1234], ["N", 0.6667, 0.1667, 0.1234], ["N", 0.8333, 0.5, 0.1234], ["N", 0.0, 0.8333, 0.1234], ["N", 1.0, 0.3333, 0.1234], ["Ga", 0.1667, 0.6667, 0.1649], ["Ga", 0.3333, 1.0, 0.1649], ["Ga", 0.1667, 0.1667, 0.1649], ["Ga", 0.3333, 0.5, 0.1649], ["Ga", 0.5, 0.8333, 0.1649], ["Ga", 0.5, 0.3333, 0.1649], ["Ga", 0.6667, 0.6667, 0.1649], ["Ga", 0.8333, 1.0, 0.1649], ["Ga", 0.6667, 0.1667, 0.1649], ["Ga", 0.8333, 0.5, 0.1649], ["Ga", 0.0, 0.8333, 0.1649], ["Ga", 1.0, 0.3333, 0.1649], ["N", 0.0, 0.5, 0.1784], ["N", 0.1667, 0.8333, 0.1784], ["N", 0.0, 0.0, 0.1784], ["N", 0.1667, 0.3333, 0.1784], ["N", 0.3333, 0.6667, 0.1784], ["N", 0.3333, 0.1667, 0.1784], ["N", 0.5, 0.5, 0.1784], ["N", 0.6667, 0.8333, 0.1784], ["N", 0.5, 0.0, 0.1784], ["N", 0.6667, 0.3333, 0.1784], ["N", 0.8333, 0.6667, 0.1784], ["N", 0.8333, 0.1667, 0.1784], ["Ga", 0.0, 0.5, 0.2198], ["Ga", 0.1667, 0.8333, 0.2198], ["Ga", 0.0, 0.0, 0.2198], ["Ga", 0.1667, 0.3333, 0.2198], ["Ga", 0.3333, 0.6667, 0.2198], ["Ga", 0.3333, 0.1667, 0.2198], ["Ga", 0.5, 0.5, 0.2198], ["Ga", 0.6667, 0.8333, 0.2198], ["Ga", 0.5, 0.0, 0.2198], ["Ga", 0.6667, 0.3333, 0.2198], ["Ga", 0.8333, 0.6667, 0.2198], ["Ga", 0.8333, 0.1667, 0.2198], ["N", 0.1667, 0.6667, 0.2333], ["N", 0.3333, 1.0, 0.2333], ["N", 0.1667, 0.1667, 0.2333], ["N", 0.3333, 0.5, 0.2333], ["N", 0.5, 0.8333, 0.2333], ["N", 0.5, 0.3333, 0.2333], ["N", 0.6667, 0.6667, 0.2333], ["N", 0.8333, 1.0, 0.2333], ["N", 0.6667, 0.1667, 0.2333], ["N", 0.8333, 0.5, 0.2333], ["N", 0.0, 0.8333, 0.2333], ["N", 1.0, 0.3333, 0.2333], ["H", 0.3333, 1.0, 0.2549], ["H", 0.1667, 0.1667, 0.2549], ["H", 0.3333, 0.5, 0.2549], ["H", 0.5, 0.8333, 0.2549], ["H", 0.6667, 0.6667, 0.2549], ["H", 0.6667, 0.1667, 0.2549], ["H", 0.8333, 0.5, 0.2549], ["H", 0.0, 0.8333, 0.2549], ["H", 1.0, 0.3333, 0.2549], ["B", 0.7991, 0.2703, 0.9075], ["O", 0.3042, 0.1053, 0.7769], ["O", 0.8014, 0.6873, 0.6312], ["In", 0.5437, 0.9345, 0.9185], ["O", 0.996, 0.9999, 0.6331], ["O", 0.9933, 0.9598, 0.7881], ["O", 0.7149, 0.6901, 0.7387], ["In", 0.3088, 0.9108, 0.7637], ["B", 0.8054, 0.6907, 0.9026], ["In", 0.5535, 0.4342, 0.8764], ["O", 0.5514, 0.0776, 0.8435], ["In", 0.0217, 0.8339, 0.9385], ["O", 0.3809, 0.6665, 0.6314], ["B", 0.8583, 0.9145, 0.7977], ["O", 0.0145, 0.6036, 0.7014], ["O", 0.5002, 0.6924, 0.8529], ["O", 0.8206, 0.8402, 0.8229], ["B", 0.1822, 0.6739, 0.8003], ["B", 0.4363, 0.1901, 0.788], ["B", 0.1169, 0.3849, 0.6539], ["In", 0.8318, 0.9343, 0.6626], ["O", 0.6731, 0.8122, 0.9612], ["O", 0.7196, 0.6359, 0.8786], ["O", 0.758, 0.1563, 0.7234], ["B", 0.4297, 0.6875, 0.8781], ["B", 0.1464, 0.934, 0.7042], ["O", 0.5373, 0.1575, 0.7788], ["O", 0.2141, 0.9534, 0.8418], ["O", 0.4522, 0.5964, 0.6735], ["O", 0.4555, 0.3534, 0.9148], ["O", 0.663, 0.8927, 0.6346], ["B", 0.3542, 0.5955, 0.6556], ["B", 0.6984, 0.0075, 0.7945], ["B", 0.9805, 0.5154, 0.7239], ["In", 0.1767, 0.0088, 0.6496], ["In", 0.1444, 0.1764, 0.7832], ["O", 0.8429, 0.754, 0.6785], ["O", 0.9194, 0.6845, 0.908], ["O", 0.4225, 0.2806, 0.6707], ["In", 0.3477, 0.5492, 0.7706], ["O", 0.8814, 0.5317, 0.7405], ["O", 0.3324, 0.1805, 0.6284], ["O", 0.5953, 0.9796, 0.6741], ["B", 0.9906, 0.4468, 0.9366], ["B", 0.8008, 0.6489, 0.6581], ["O", 0.7123, 0.5262, 0.7725], ["B", 0.868, 0.2714, 0.6547], ["B", 0.5029, 0.9801, 0.8236], ["B", 0.3745, 0.7085, 0.7247], ["O", 0.5063, 0.4755, 0.9595], ["O", 0.3382, 0.7403, 0.9622], ["O", 0.7423, 0.1421, 0.7868], ["O", 0.9793, 0.1914, 0.7331], ["B", 0.7856, 0.4697, 0.7629], ["O", 0.5123, 0.755, 0.9009], ["B", 0.6853, 0.1694, 0.9542], ["B", 0.5829, 0.9546, 0.6462], ["O", 0.9371, 0.9208, 0.876], ["B", 0.7455, 0.7571, 0.9494], ["O", 0.6926, 0.1607, 0.9227], ["O", 0.3873, 0.7546, 0.7512], ["O", 0.1306, 0.9997, 0.9078], ["O", 0.3029, 0.1409, 0.9598], ["O", 0.0952, 0.424, 0.9255], ["O", 0.3081, 0.3717, 0.8003], ["In", 0.3539, 0.1122, 0.9213], ["B", 0.7407, 0.398, 0.6533], ["In", 0.2668, 0.5009, 0.8414], ["O", 0.1491, 0.3157, 0.9619], ["O", 0.8753, 0.1141, 0.8471], ["O", 0.8284, 0.1837, 0.9639], ["O", 0.9891, 0.984, 0.9618], ["O", 0.545, 0.5946, 0.7758], ["B", 0.4122, 0.3091, 0.643], ["O", 0.1543, 0.7168, 0.7755], ["B", 0.1963, 0.4099, 0.9391], ["O", 0.9936, 0.3207, 0.6686], ["O", 0.7756, 0.9533, 0.7839], ["O", 0.872, 0.396, 0.9204], ["B", 0.2835, 0.8145, 0.9508], ["O", 0.2432, 0.5922, 0.8027], ["B", 0.3272, 0.8765, 0.7043], ["O", 0.0949, 0.8744, 0.7295], ["O", 0.4505, 0.0828, 0.8872], ["O", 0.8305, 0.1842, 0.6326], ["B", 0.4875, 0.3399, 0.696], ["B", 0.24, 0.8631, 0.8286], ["B", 0.6833, 0.2198, 0.7806], ["O", 0.1249, 0.0248, 0.6898], ["O", 0.0645, 0.3473, 0.8404], ["O", 0.6647, 0.2779, 0.9628], ["O", 0.9867, 0.5105, 0.6325], ["O", 0.0084, 0.5165, 0.9609], ["O", 0.7746, 0.3068, 0.668], ["O", 0.1545, 0.3336, 0.6324], ["B", 0.4292, 0.4273, 0.936], ["B", 0.0252, 0.0178, 0.8959], ["O", 0.158, 0.8249, 0.6333], ["In", 0.0289, 0.9396, 0.8369], ["O", 0.0369, 0.4358, 0.7312], ["O", 0.8318, 0.2462, 0.8813], ["O", 0.847, 0.0189, 0.7], ["O", 0.4685, 0.29, 0.8079], ["B", 0.8535, 0.1179, 0.7176], ["O", 0.3393, 0.8995, 0.9279], ["O", 0.0023, 0.1237, 0.903], ["O", 0.367, 0.9163, 0.8126], ["O", 0.3807, 0.5859, 0.7215], ["O", 0.1528, 0.723, 0.8254], ["O", 0.7615, 0.7661, 0.9201], ["O", 0.6021, 0.295, 0.8613], ["O", 0.2122, 0.5199, 0.6653], ["O", 0.4604, 0.4337, 0.631], ["O", 0.8217, 0.7035, 0.9628], ["O", 0.4, 0.982, 0.7228], ["B", 0.6555, 0.6068, 0.7616], ["O", 0.666, 0.3562, 0.6297], ["O", 0.4673, 0.443, 0.708], ["O", 0.5752, 0.0264, 0.9617], ["O", 0.4131, 0.4117, 0.8441], ["O", 0.501, 0.9846, 0.6299], ["O", 0.5839, 0.9329, 0.8108], ["O", 0.7761, 0.3523, 0.7741], ["O", 0.2238, 0.878, 0.6879], ["B", 0.5305, 0.1562, 0.8649], ["In", 0.9684, 0.141, 0.9439], ["B", 0.053, 0.3262, 0.7409], ["O", 0.7056, 0.9954, 0.8818], ["O", 0.3253, 0.4587, 0.9288], ["B", 0.0121, 0.2111, 0.8391], ["B", 0.8041, 0.1198, 0.8707], ["In", 0.8898, 0.716, 0.7206], ["In", 0.7075, 0.8218, 0.8643], ["In", 0.1105, 0.6535, 0.6619], ["O", 0.3395, 0.7599, 0.7012], ["O", 0.1624, 0.353, 0.7588], ["O", 0.2893, 0.609, 0.8774], ["O", 0.7708, 0.5192, 0.6677], ["B", 0.4006, 0.3584, 0.8175], ["O", 0.1663, 0.8148, 0.9629], ["B", 0.4341, 0.5398, 0.7001], ["O", 0.5603, 0.2916, 0.7097], ["O", 0.0873, 0.1506, 0.8278], ["In", 0.6053, 0.14, 0.6985]]}, "structure_after_r2scan": {"lattice_angstrom": [[9.567, 5.524, 0.0], [-9.567, 5.524, 0.0], [0.0, 0.0, 47.263]], "sites_fractional": [["Ga", 0.998, 0.4974, 0.5936], ["Ga", 0.1626, 0.8274, 0.593], ["Ga", 0.9929, 0.9983, 0.5944], ["Ga", 0.1624, 0.3298, 0.5933], ["Ga", 0.3331, 0.6636, 0.5936], ["Ga", 0.3323, 0.1668, 0.5896], ["Ga", 0.4943, 0.489, 0.5942], ["Ga", 0.6619, 0.8345, 0.5938], ["Ga", 0.4982, 0.9982, 0.5934], ["Ga", 0.6679, 0.3339, 0.5931], ["Ga", 0.8282, 0.6646, 0.5944], ["Ga", 0.8326, 0.169, 0.593], ["N", 0.1671, 0.6641, 0.5804], ["N", 0.3303, 0.9964, 0.5802], ["N", 0.1614, 0.163, 0.5797], ["N", 0.3314, 0.4969, 0.5806], ["N", 0.4956, 0.8301, 0.5798], ["N", 0.5015, 0.3305, 0.5785], ["N", 0.6587, 0.6638, 0.5815], ["N", 0.8296, 0.9994, 0.5802], ["N", 0.6643, 0.1657, 0.5799], ["N", 0.8336, 0.5022, 0.58], ["N", 0.9966, 0.8322, 0.5807], ["N", 0.999, 0.3328, 0.5793], ["Ga", 0.1668, 0.6661, 0.5388], ["Ga", 0.3332, 0.999, 0.5386], ["Ga", 0.1649, 0.1661, 0.5385], ["Ga", 0.3333, 0.4997, 0.539], ["Ga", 0.4995, 0.8327, 0.5387], ["Ga", 0.5012, 0.3339, 0.5379], ["Ga", 0.6653, 0.6662, 0.5395], ["Ga", 0.8331, 0.0001, 0.5388], ["Ga", 0.6664, 0.1668, 0.5388], ["Ga", 0.8337, 0.5007, 0.5388], ["Ga", 0.9994, 0.8333, 0.5391], ["Ga", 0.0, 0.3335, 0.5385], ["N", 0.0, 0.5, 0.5252], ["N", 0.1667, 0.8333, 0.5252], ["N", 0.0, 0.0, 0.5252], ["N", 0.1667, 0.3333, 0.5252], ["N", 0.3333, 0.6667, 0.5252], ["N", 0.3333, 0.1667, 0.5252], ["N", 0.5, 0.5, 0.5252], ["N", 0.6667, 0.8333, 0.5252], ["N", 0.5, 0.0, 0.5252], ["N", 0.6667, 0.3333, 0.5252], ["N", 0.8333, 0.6667, 0.5252], ["N", 0.8333, 0.1667, 0.5252], ["Ga", 0.0, 0.5, 0.4837], ["Ga", 0.1667, 0.8333, 0.4837], ["Ga", 0.0, 0.0, 0.4837], ["Ga", 0.1667, 0.3333, 0.4837], ["Ga", 0.3333, 0.6667, 0.4837], ["Ga", 0.3333, 0.1667, 0.4837], ["Ga", 0.5, 0.5, 0.4837], ["Ga", 0.6667, 0.8333, 0.4837], ["Ga", 0.5, 0.0, 0.4837], ["Ga", 0.6667, 0.3333, 0.4837], ["Ga", 0.8333, 0.6667, 0.4837], ["Ga", 0.8333, 0.1667, 0.4837], ["N", 0.1667, 0.6667, 0.4702], ["N", 0.3333, 1.0, 0.4702], ["N", 0.1667, 0.1667, 0.4702], ["N", 0.3333, 0.5, 0.4702], ["N", 0.5, 0.8333, 0.4702], ["N", 0.5, 0.3333, 0.4702], ["N", 0.6667, 0.6667, 0.4702], ["N", 0.8333, 1.0, 0.4702], ["N", 0.6667, 0.1667, 0.4702], ["N", 0.8333, 0.5, 0.4702], ["N", 0.0, 0.8333, 0.4702], ["N", 1.0, 0.3333, 0.4702], ["Ga", 0.1667, 0.6667, 0.4288], ["Ga", 0.3333, 1.0, 0.4288], ["Ga", 0.1667, 0.1667, 0.4288], ["Ga", 0.3333, 0.5, 0.4288], ["Ga", 0.5, 0.8333, 0.4288], ["Ga", 0.5, 0.3333, 0.4288], ["Ga", 0.6667, 0.6667, 0.4288], ["Ga", 0.8333, 1.0, 0.4288], ["Ga", 0.6667, 0.1667, 0.4288], ["Ga", 0.8333, 0.5, 0.4288], ["Ga", 0.0, 0.8333, 0.4288], ["Ga", 1.0, 0.3333, 0.4288], ["N", 0.0, 0.5, 0.4152], ["N", 0.1667, 0.8333, 0.4152], ["N", 0.0, 0.0, 0.4152], ["N", 0.1667, 0.3333, 0.4152], ["N", 0.3333, 0.6667, 0.4152], ["N", 0.3333, 0.1667, 0.4152], ["N", 0.5, 0.5, 0.4152], ["N", 0.6667, 0.8333, 0.4152], ["N", 0.5, 0.0, 0.4152], ["N", 0.6667, 0.3333, 0.4152], ["N", 0.8333, 0.6667, 0.4152], ["N", 0.8333, 0.1667, 0.4152], ["Ga", 0.0, 0.5, 0.3738], ["Ga", 0.1667, 0.8333, 0.3738], ["Ga", 0.0, 0.0, 0.3738], ["Ga", 0.1667, 0.3333, 0.3738], ["Ga", 0.3333, 0.6667, 0.3738], ["Ga", 0.3333, 0.1667, 0.3738], ["Ga", 0.5, 0.5, 0.3738], ["Ga", 0.6667, 0.8333, 0.3738], ["Ga", 0.5, 0.0, 0.3738], ["Ga", 0.6667, 0.3333, 0.3738], ["Ga", 0.8333, 0.6667, 0.3738], ["Ga", 0.8333, 0.1667, 0.3738], ["N", 0.1667, 0.6667, 0.3603], ["N", 0.3333, 1.0, 0.3603], ["N", 0.1667, 0.1667, 0.3603], ["N", 0.3333, 0.5, 0.3603], ["N", 0.5, 0.8333, 0.3603], ["N", 0.5, 0.3333, 0.3603], ["N", 0.6667, 0.6667, 0.3603], ["N", 0.8333, 1.0, 0.3603], ["N", 0.6667, 0.1667, 0.3603], ["N", 0.8333, 0.5, 0.3603], ["N", 0.0, 0.8333, 0.3603], ["N", 1.0, 0.3333, 0.3603], ["H", 0.3333, 1.0, 0.3387], ["H", 0.1667, 0.1667, 0.3387], ["H", 0.3333, 0.5, 0.3387], ["H", 0.5, 0.8333, 0.3387], ["H", 0.6667, 0.6667, 0.3387], ["H", 0.6667, 0.1667, 0.3387], ["H", 0.8333, 0.5, 0.3387], ["H", 0.0, 0.8333, 0.3387], ["H", 1.0, 0.3333, 0.3387], ["Ga", 0.0009, 0.5011, 0.9995], ["Ga", 0.1687, 0.8319, 0.0029], ["Ga", 0.0037, 0.9995, 0.001], ["Ga", 0.1693, 0.3344, 0.0014], ["Ga", 0.3346, 0.6779, 0.9988], ["Ga", 0.3365, 0.1657, 0.9977], ["Ga", 0.5019, 0.4982, 0.9983], ["Ga", 0.6692, 0.8316, 0.0002], ["Ga", 0.5118, 0.0038, 0.9981], ["Ga", 0.6678, 0.3299, 0.9992], ["Ga", 0.8311, 0.6675, 0.0006], ["Ga", 0.8344, 0.1689, 0.0036], ["N", 0.1661, 0.6647, 0.0147], ["N", 0.3406, 0.0002, 0.0123], ["N", 0.1704, 0.1678, 0.0136], ["N", 0.3366, 0.5068, 0.0111], ["N", 0.5055, 0.8362, 0.0132], ["N", 0.5012, 0.3323, 0.0127], ["N", 0.664, 0.6631, 0.0141], ["N", 0.8363, 0.0001, 0.0138], ["N", 0.6681, 0.1665, 0.0156], ["N", 0.8336, 0.5013, 0.0126], ["N", 0.0015, 0.8327, 0.0141], ["N", 0.0038, 0.3368, 0.0142], ["Ga", 0.1666, 0.6657, 0.0553], ["Ga", 0.3359, 0.0014, 0.0541], ["Ga", 0.1677, 0.1667, 0.0547], ["Ga", 0.3348, 0.5021, 0.0539], ["Ga", 0.5009, 0.8345, 0.0544], ["Ga", 0.5002, 0.333, 0.054], ["Ga", 0.6658, 0.6657, 0.0549], ["Ga", 0.8334, 0.9995, 0.0551], ["Ga", 0.6657, 0.1663, 0.0556], ["Ga", 0.833, 0.4998, 0.0542], ["Ga", 0.9998, 0.833, 0.0553], ["Ga", 0.0008, 0.3346, 0.0553], ["N", 0.0, 0.5, 0.0685], ["N", 0.1667, 0.8333, 0.0685], ["N", 0.0, 0.0, 0.0685], ["N", 0.1667, 0.3333, 0.0685], ["N", 0.3333, 0.6667, 0.0685], ["N", 0.3333, 0.1667, 0.0685], ["N", 0.5, 0.5, 0.0685], ["N", 0.6667, 0.8333, 0.0685], ["N", 0.5, 0.0, 0.0685], ["N", 0.6667, 0.3333, 0.0685], ["N", 0.8333, 0.6667, 0.0685], ["N", 0.8333, 0.1667, 0.0685], ["Ga", 0.0, 0.5, 0.1099], ["Ga", 0.1667, 0.8333, 0.1099], ["Ga", 0.0, 0.0, 0.1099], ["Ga", 0.1667, 0.3333, 0.1099], ["Ga", 0.3333, 0.6667, 0.1099], ["Ga", 0.3333, 0.1667, 0.1099], ["Ga", 0.5, 0.5, 0.1099], ["Ga", 0.6667, 0.8333, 0.1099], ["Ga", 0.5, 0.0, 0.1099], ["Ga", 0.6667, 0.3333, 0.1099], ["Ga", 0.8333, 0.6667, 0.1099], ["Ga", 0.8333, 0.1667, 0.1099], ["N", 0.1667, 0.6667, 0.1234], ["N", 0.3333, 1.0, 0.1234], ["N", 0.1667, 0.1667, 0.1234], ["N", 0.3333, 0.5, 0.1234], ["N", 0.5, 0.8333, 0.1234], ["N", 0.5, 0.3333, 0.1234], ["N", 0.6667, 0.6667, 0.1234], ["N", 0.8333, 1.0, 0.1234], ["N", 0.6667, 0.1667, 0.1234], ["N", 0.8333, 0.5, 0.1234], ["N", 0.0, 0.8333, 0.1234], ["N", 1.0, 0.3333, 0.1234], ["Ga", 0.1667, 0.6667, 0.1649], ["Ga", 0.3333, 1.0, 0.1649], ["Ga", 0.1667, 0.1667, 0.1649], ["Ga", 0.3333, 0.5, 0.1649], ["Ga", 0.5, 0.8333, 0.1649], ["Ga", 0.5, 0.3333, 0.1649], ["Ga", 0.6667, 0.6667, 0.1649], ["Ga", 0.8333, 1.0, 0.1649], ["Ga", 0.6667, 0.1667, 0.1649], ["Ga", 0.8333, 0.5, 0.1649], ["Ga", 0.0, 0.8333, 0.1649], ["Ga", 1.0, 0.3333, 0.1649], ["N", 0.0, 0.5, 0.1784], ["N", 0.1667, 0.8333, 0.1784], ["N", 0.0, 0.0, 0.1784], ["N", 0.1667, 0.3333, 0.1784], ["N", 0.3333, 0.6667, 0.1784], ["N", 0.3333, 0.1667, 0.1784], ["N", 0.5, 0.5, 0.1784], ["N", 0.6667, 0.8333, 0.1784], ["N", 0.5, 0.0, 0.1784], ["N", 0.6667, 0.3333, 0.1784], ["N", 0.8333, 0.6667, 0.1784], ["N", 0.8333, 0.1667, 0.1784], ["Ga", 0.0, 0.5, 0.2198], ["Ga", 0.1667, 0.8333, 0.2198], ["Ga", 0.0, 0.0, 0.2198], ["Ga", 0.1667, 0.3333, 0.2198], ["Ga", 0.3333, 0.6667, 0.2198], ["Ga", 0.3333, 0.1667, 0.2198], ["Ga", 0.5, 0.5, 0.2198], ["Ga", 0.6667, 0.8333, 0.2198], ["Ga", 0.5, 0.0, 0.2198], ["Ga", 0.6667, 0.3333, 0.2198], ["Ga", 0.8333, 0.6667, 0.2198], ["Ga", 0.8333, 0.1667, 0.2198], ["N", 0.1667, 0.6667, 0.2333], ["N", 0.3333, 1.0, 0.2333], ["N", 0.1667, 0.1667, 0.2333], ["N", 0.3333, 0.5, 0.2333], ["N", 0.5, 0.8333, 0.2333], ["N", 0.5, 0.3333, 0.2333], ["N", 0.6667, 0.6667, 0.2333], ["N", 0.8333, 1.0, 0.2333], ["N", 0.6667, 0.1667, 0.2333], ["N", 0.8333, 0.5, 0.2333], ["N", 0.0, 0.8333, 0.2333], ["N", 1.0, 0.3333, 0.2333], ["H", 0.3333, 1.0, 0.2549], ["H", 0.1667, 0.1667, 0.2549], ["H", 0.3333, 0.5, 0.2549], ["H", 0.5, 0.8333, 0.2549], ["H", 0.6667, 0.6667, 0.2549], ["H", 0.6667, 0.1667, 0.2549], ["H", 0.8333, 0.5, 0.2549], ["H", 0.0, 0.8333, 0.2549], ["H", 1.0, 0.3333, 0.2549], ["B", 0.8133, 0.2879, 0.9066], ["O", 0.3266, 0.141, 0.7737], ["O", 0.8103, 0.6928, 0.6318], ["In", 0.5423, 0.961, 0.9151], ["O", 0.9888, 0.9981, 0.634], ["O", 0.016, 0.9921, 0.7844], ["O", 0.7799, 0.7705, 0.7505], ["In", 0.3149, 0.9365, 0.7616], ["B", 0.8129, 0.7056, 0.9015], ["In", 0.5598, 0.4509, 0.8767], ["O", 0.5619, 0.0897, 0.8451], ["In", 0.0267, 0.8412, 0.9376], ["O", 0.3321, 0.6607, 0.6343], ["B", 0.8808, 0.9524, 0.7941], ["O", 0.0801, 0.6401, 0.6972], ["O", 0.514, 0.7166, 0.8528], ["O", 0.8383, 0.873, 0.8187], ["B", 0.2148, 0.7099, 0.803], ["B", 0.459, 0.2253, 0.7849], ["B", 0.1257, 0.3623, 0.655], ["In", 0.8188, 0.9359, 0.6637], ["O", 0.6803, 0.816, 0.9618], ["O", 0.7252, 0.6534, 0.8776], ["O", 0.7785, 0.1388, 0.7233], ["B", 0.4455, 0.7083, 0.8788], ["B", 0.1812, 0.9292, 0.7041], ["O", 0.5632, 0.2017, 0.7749], ["O", 0.2376, 0.9986, 0.838], ["O", 0.4737, 0.6194, 0.6684], ["O", 0.4607, 0.3601, 0.9147], ["O", 0.6605, 0.8841, 0.6324], ["B", 0.3512, 0.587, 0.6557], ["B", 0.7322, 0.0637, 0.7936], ["B", 0.0109, 0.5501, 0.7185], ["In", 0.1656, 0.998, 0.649], ["In", 0.1643, 0.2085, 0.7807], ["O", 0.8087, 0.7464, 0.6795], ["O", 0.9277, 0.699, 0.9058], ["O", 0.4027, 0.2775, 0.6723], ["In", 0.3664, 0.5753, 0.7708], ["O", 0.9095, 0.5768, 0.7313], ["O", 0.3281, 0.1722, 0.6293], ["O", 0.6463, 0.9992, 0.672], ["B", 0.0015, 0.4588, 0.9365], ["B", 0.8029, 0.6529, 0.6589], ["O", 0.7043, 0.5281, 0.7585], ["B", 0.8829, 0.2745, 0.6532], ["B", 0.5263, 0.0155, 0.8214], ["B", 0.4005, 0.7191, 0.7212], ["O", 0.5164, 0.4805, 0.9598], ["O", 0.3406, 0.7501, 0.9627], ["O", 0.771, 0.1994, 0.7878], ["O", 0.0145, 0.2128, 0.7304], ["B", 0.8004, 0.4955, 0.75], ["O", 0.5263, 0.7826, 0.9011], ["B", 0.6961, 0.18, 0.9538], ["B", 0.5993, 0.9599, 0.6449], ["O", 0.9522, 0.9391, 0.8731], ["B", 0.753, 0.7634, 0.9494], ["O", 0.7126, 0.1759, 0.9223], ["O", 0.381, 0.7468, 0.7476], ["O", 0.1374, 0.0116, 0.907], ["O", 0.3129, 0.1559, 0.9601], ["O", 0.1057, 0.4357, 0.9256], ["O", 0.3284, 0.3988, 0.7987], ["In", 0.3554, 0.1202, 0.9216], ["B", 0.7592, 0.4071, 0.6536], ["In", 0.2846, 0.5238, 0.8418], ["O", 0.1488, 0.3176, 0.9618], ["O", 0.8908, 0.1422, 0.8447], ["O", 0.8316, 0.1837, 0.9644], ["O", 0.9962, 0.9893, 0.9618], ["O", 0.5671, 0.6226, 0.7739], ["B", 0.4016, 0.3016, 0.6438], ["O", 0.1782, 0.7484, 0.7789], ["B", 0.2012, 0.4146, 0.9395], ["O", 0.9991, 0.2972, 0.6687], ["O", 0.8168, 0.0188, 0.7825], ["O", 0.8855, 0.4132, 0.9196], ["B", 0.2821, 0.8193, 0.9508], ["O", 0.2738, 0.6261, 0.8044], ["B", 0.3802, 0.9061, 0.7039], ["O", 0.1517, 0.8991, 0.7317], ["O", 0.4721, 0.0921, 0.89], ["O", 0.8351, 0.1854, 0.6313], ["B", 0.5071, 0.3522, 0.6923], ["B", 0.2709, 0.9084, 0.8272], ["B", 0.7076, 0.2625, 0.775], ["O", 0.087, 0.9485, 0.689], ["O", 0.0804, 0.3767, 0.8389], ["O", 0.6812, 0.2918, 0.9626], ["O", 0.9966, 0.4891, 0.6321], ["O", 0.017, 0.5225, 0.9614], ["O", 0.7971, 0.3167, 0.6679], ["O", 0.1577, 0.3163, 0.6317], ["B", 0.4365, 0.4331, 0.9367], ["B", 0.0346, 0.0315, 0.8945], ["O", 0.1596, 0.8215, 0.6327], ["In", 0.0455, 0.9706, 0.8338], ["O", 0.0361, 0.4462, 0.7277], ["O", 0.8408, 0.2671, 0.8796], ["O", 0.8791, 0.9998, 0.7054], ["O", 0.4883, 0.3172, 0.8066], ["B", 0.8845, 0.1152, 0.7191], ["O", 0.3329, 0.9038, 0.9276], ["O", 0.0073, 0.1331, 0.9025], ["O", 0.3943, 0.9636, 0.8093], ["O", 0.4285, 0.6105, 0.7176], ["O", 0.1987, 0.7667, 0.8286], ["O", 0.7722, 0.7798, 0.9201], ["O", 0.5968, 0.3032, 0.8622], ["O", 0.2271, 0.4853, 0.6685], ["O", 0.4569, 0.4263, 0.6312], ["O", 0.8275, 0.7064, 0.9622], ["O", 0.4539, 0.9989, 0.7246], ["B", 0.682, 0.6422, 0.7605], ["O", 0.6742, 0.3594, 0.6313], ["O", 0.5239, 0.4795, 0.701], ["O", 0.5768, 0.0391, 0.96], ["O", 0.426, 0.431, 0.8433], ["O", 0.5079, 0.9881, 0.6319], ["O", 0.6132, 0.9782, 0.808], ["O", 0.7955, 0.3783, 0.7601], ["O", 0.2883, 0.9315, 0.6882], ["B", 0.5403, 0.1667, 0.8661], ["In", 0.9688, 0.1414, 0.9436], ["B", 0.0709, 0.352, 0.7379], ["O", 0.7216, 0.0169, 0.8791], ["O", 0.3328, 0.4654, 0.9306], ["B", 0.0268, 0.2405, 0.8368], ["B", 0.8172, 0.1428, 0.8684], ["In", 0.9185, 0.8186, 0.7198], ["In", 0.724, 0.8456, 0.8615], ["In", 0.1365, 0.6488, 0.6564], ["O", 0.3849, 0.7874, 0.6979], ["O", 0.1771, 0.3876, 0.7574], ["O", 0.3067, 0.6184, 0.8793], ["O", 0.7977, 0.531, 0.6674], ["B", 0.4185, 0.3825, 0.8163], ["O", 0.1646, 0.8182, 0.9632], ["B", 0.4745, 0.5661, 0.6949], ["O", 0.5819, 0.3007, 0.7038], ["O", 0.102, 0.1805, 0.825], ["In", 0.6427, 0.156, 0.6987]]}, "definitions": "The barrier for holes is the channel's valence edge less the insulator's, and that for electrons is the insulator's conduction edge less the channel's. By our own rule, the glass's valence edge passes over one filled level for every 20 anions, which in oxides usually puts it 0.2 to 0.7 eV under the highest, and with nitrogen can put it further. Its conduction edge passes over up to as many empty levels that are spread over fewer than ten atoms.", "run_times": ["r²SCAN and HSE06 on the channel's crystal (4 atoms): 11 s on 16 vCPUs (Intel Xeon).", "melt, quench and vibrations of the glass with PET-MAD, 6 runs (125 atoms): 3,829 to 4,090 s each on 4 vCPUs (AMD EPYC).", "r²SCAN relaxation of the glass in the DFT code, 6 runs (125 atoms): 178 to 746 s each on 16 vCPUs (AMD EPYC).", "levels of the glass in the DFT code, once with HSE06 and twice with dielectric-dependent PBE0, 6 runs (125 atoms): 218 to 425 s each on 16 vCPUs (AMD EPYC, Intel Xeon).", "melt and quench of the insulator on the channel with PET-MAD, 10 runs (312 atoms): 775 to 1,679 s each on 16 vCPUs (AMD EPYC, Intel Xeon).", "r²SCAN relaxation of the stack in the DFT code, 10 runs (402 atoms): 440 to 1,027 s each on 16 vCPUs (AMD EPYC, Intel Xeon)."]}